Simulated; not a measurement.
{"step": "Ta(NH)* → TaN* + H*", "face": "ε-TaN(10-11)", "about": "Part of a network of reactions for the thermal atomic layer deposition of TaN on itself. The slab was cut from the crystal at rev-vdW-DF2's lattice (a = 5.210, c = 2.913 Å), and is 9.2 Å thick, with its lowest 58% of atoms held and N outermost. In rev-vdW-DF2 it had the lowest surface energy of 12 endings with the film's own formula, of 4 low-index faces that aren't polar, each in its smallest cell. In rev-vdW-DF2's tests of this slab with Cl, CO and an adatom, a finer k-mesh than the energies' moved an energy of adsorption by up to 0.02 eV (0.7%), a wider cell (where the site was the same) by 0.006 eV (0.3%), and more held layers by 0.03 eV (1.1%), where the percentages are of those energies' mean size. Vibrations are taken on a rigid slab, so by the reduced mass the stretch of a bond to one of its N, other than H's, can be a quarter or more too low. The film is taken to be this form of the crystal, though it may grow in another, or be amorphous.", "method": "Plane-wave PAW DFT in our DFT code. rev-vdW-DF2 made the structures and vibrations, from starts that learned potentials proposed, and r²SCAN+rVV10, optB88-vdW and RPBE are single points on those structures. optB88-vdW is close kin to rev-vdW-DF2, so their agreement shows little, and RPBE has no dispersion, so it binds large fragments too weakly. A star marks what is adsorbed. Each fragment is alone in its cell on a clean face, where a film that grows is crowded and rough. Energies are electronic, with no zero-point energy unless they say so. The slab is Ta48N48, with its lowest 56 atoms held, in a cell of 1.12 nm² by 25 Å, with a dipole correction. Its k-mesh is 2×2 shifted for structures and 3×3 shifted for energies, which are extrapolated from a Gaussian smearing of 0.2 eV. Each energy had a search for lower electronic states. rev-vdW-DF2's also tested for a magnet, and the other methods have spin only where it found one. Wavenumbers are with the slab held still, so by the reduced mass the stretch of a bond to one of its atoms is too low, by up to about half where that atom is much the lighter. Reactants and products are each at their lowest found, and apart, from runs that aren't among those timed here. Atoms count as bonded within 1.22 times the sum of their covalent radii plus 0.1 Å, and hollows of different stacking aren't told apart.", "search": "The learned potential PET-MAD began 18 scans and 40 guesses with the bonds half made, and refined the lowest, which it also tried at 24 other places. Another learned potential climbed from 32 copies of the lowest tops. DFT tried 4 of the lowest paths, and a lower one may exist. Moves between sites and conformers are taken to be faster than the step. One calculator jumped between all these structures, which is the likely cause of any warning on its trajectory's energy.", "known_errors": ["Against 15 barriers of small molecules on Ru, Rh, Ir and NiAl, derived from measurements (three are those of functionals that match molecular beams, one of them RPBE), the mean absolute error was 0.41 eV (46% of the mean size) in rev-vdW-DF2, 0.50 (55%) in r²SCAN+rVV10, 0.35 (39%) in optB88-vdW and 0.16 (18%) in RPBE. On average rev-vdW-DF2 put the 7 from the gas 0.56 eV (77%) too low, the 5 splittings on the surface 0.29 eV (31%) too low and the 3 recombinations 0.28 eV (22%) too high. In rev-vdW-DF2, 29 differences between them of over 0.2 eV (0.87 on average) were 58% off, and 86% had the right sign. So rev-vdW-DF2 missed our pass mark (0.2 eV and 25%, with differences under 50% off and 85% right in sign). RPBE met it. Trends between faces are barely tested. No measured case had a halogen, a precursor or a large ligand, or was on Mo or a silicide.", "In all 26 whole reactions that were checked against tabulated enthalpies (of metal halides, carbonyls and RuO₄), all four methods put the way from the gaseous precursor to the film too far uphill, by a mean 1.6 to 1.9 eV a molecule (47% to 57% of the mean size). Their spread doesn't show this error, and how it's shared among the steps is unknown.", "A random 162 steps were searched again on PET-MAD alone, about three times as hard and from another seed. In rev-vdW-DF2 its top was over 0.1 eV lower (about 14% of a typical barrier) in 24, and that much higher in 11. Only 10 of the lower ones were converged saddles that lead to the products, and those were at most 0.5 eV lower.", "As a test of the program alone, VASP made r²SCAN+rVV10 single points on the same structures for 1099 steps of smaller fragments without spin. Its barriers differed from our DFT code's by a mean 0.004 eV (0.6% of their mean size), and by at most 0.03."], "outcome": "The top is a saddle that was converged on DFT's forces, with a negative curvature along its mode. DFT relaxations from its two sides gave the structures before and after it. Those could stop at 0.05 eV/Å, so either may be a shelf and no true minimum.", "top_above_the_reactants_eV": {"rev-vdW-DF2": 0.9, "r²SCAN+rVV10": 0.96, "optB88-vdW": 0.97, "RPBE": 0.93, "range": "0.07 eV, 7% of their mean size (0.07 eV without RPBE)"}, "reaction_energy_eV": {"rev-vdW-DF2": -0.81, "r²SCAN+rVV10": -0.85, "optB88-vdW": -0.82, "RPBE": -0.78, "range": "0.07 eV, 9% of their mean size (0.04 eV without RPBE)", "signs": "agree"}, "rates": {"about": "By transition-state theory, at kT/h over the highest in free energy of the top and the two sides, with no tunnelling, diffusion or count of equivalent paths. Where two fragments meet, a constant is per site, and is to be multiplied by both coverages. The adsorbate's atoms vibrate harmonically on a rigid slab, with imaginary modes and those under 50 cm⁻¹ raised to that, which understates the entropy of what is loosely bound.", "°C": [200, 300, 400], "forward": {"rev-vdW-DF2_zero_point_change_to_the_top_eV": -0.13, "rev-vdW-DF2_prefactor_over_the_top_at_300_°C_per_s": "6.4e+12", "log10_rate_constant_per_s": {"rev-vdW-DF2": [4.5, 6.0, 7.0], "r²SCAN+rVV10": [3.9, 5.5, 6.6], "optB88-vdW": [3.8, 5.4, 6.5], "RPBE": [4.3, 5.8, 6.8], "range": [0.7, 0.6, 0.5], "range_without_RPBE": [0.7, 0.6, 0.5]}}, "backward": {"rev-vdW-DF2_zero_point_change_to_the_top_eV": -0.05, "rev-vdW-DF2_prefactor_over_the_top_at_300_°C_per_s": "1.0e+13", "log10_rate_constant_per_s": {"rev-vdW-DF2": [-4.7, -1.6, 0.7], "r²SCAN+rVV10": [-5.7, -2.4, 0.0], "optB88-vdW": [-5.6, -2.3, 0.0], "RPBE": [-4.6, -1.5, 0.7], "range": [1.1, 0.9, 0.7], "range_without_RPBE": [1.0, 0.8, 0.7]}}}, "in_rev-vdW-DF2": {"apart": {"Ta(NH)*": "Ta to 1 N and 4 Ta; N to 2 Ta", "TaN*": "Ta to 1 N and 4 Ta; N to 2 Ta", "H*": "H to 2 Ta"}, "along_the_path": {"before": {"eV_against_the_top_on_the_structures_mesh": -0.91, "parting_N2–H3_Å": 1.03, "bonded": "Ta to 1 N and 4 Ta; N to 2 Ta"}, "top": {"eV_against_the_top_on_the_structures_mesh": 0.0, "parting_N2–H3_Å": 1.36, "bonded": "Ta to 1 N and 4 Ta; N to 2 Ta; H to 1 N and 1 Ta"}, "after": {"eV_against_the_top_on_the_structures_mesh": -0.92, "parting_N2–H3_Å": 2.6, "bonded": "Ta to 1 N and 4 Ta; N to 2 Ta; H to 1 N"}}, "at_the_top": {"bonds_to_the_slab_Å": {"Ta1–N(s)": [2.12], "Ta1–Ta(s)": [2.69, 2.86, 3.08, 3.14], "N2–Ta(s)": [2.17, 2.26], "H3–N(s)": [1.36], "H3–Ta(s)": [2.1]}, "own_bonds_Å": {"Ta1–N2": 1.96}, "bader_charge_e": -0.22, "bader_charges_e": {"Ta1": 0.83, "N2": -1.5, "H3": 0.45}, "work_function_eV": {"clean": 4.28, "with_it": 3.9}, "d_band_centre_of_the_bonded_atoms_when_clean_eV": 0.9, "largest_move_of_a_slab_atom_Å": 0.23, "wavenumbers_cm-1": "1609i 105 128 164 359 438 681 1041 1407", "structure_Å": "Ta1 0.00 0.00 1.15; N2 -1.41 1.32 0.86; H3 -2.76 1.48 0.77; Ta(s) 1.06 0.22 -1.31; Ta(s) -2.37 0.15 -0.82; Ta(s) -0.33 2.68 -0.45; Ta(s) -0.33 -2.30 -0.52; N(s) 1.39 -1.28 0.20; N(s) -3.92 1.25 0.11"}}, "run_times": ["a search for a fragment's poses with the learned potential PET-MAD (99 atoms): 180 s on 16 vCPUs (Intel Xeon).", "a search for a step's saddles with the learned potential PET-MAD (99 atoms): 583 s on 16 vCPUs (AMD EPYC).", "rev-vdW-DF2 search for a saddle and its ends in our DFT code, with the learned potential PET-MAD choosing the steps, 2 runs (99 atoms): 1,141 to 2,661 s each on 16 vCPUs (AMD EPYC).", "rev-vdW-DF2 relaxation of a slab in our DFT code (96 atoms): 72 s on 16 vCPUs (AMD EPYC).", "rev-vdW-DF2 single point on a slab in our DFT code, with a search for lower electronic states, 3 runs (96 to 99 atoms): 51 to 1,028 s each on 16 vCPUs (Intel Xeon).", "r²SCAN+rVV10 single point on a slab in our DFT code, with a search for lower electronic states, 2 runs (96 to 99 atoms): 292 to 514 s each on 16 vCPUs (AMD EPYC, Intel Xeon).", "optB88-vdW single point on a slab in our DFT code, with a search for lower electronic states, 2 runs (96 to 99 atoms): 78 to 291 s each on 16 vCPUs (AMD EPYC, Intel Xeon).", "RPBE single point on a slab in our DFT code, with a search for lower electronic states, 2 runs (96 to 99 atoms): 95 to 153 s each on 16 vCPUs (AMD EPYC, Intel Xeon).", "searches for saddles and their ends with a learned potential, and not DFT (99 atoms): 17 s on one shared H100.", "rev-vdW-DF2 force constants of an adsorbate by finite differences in our DFT code (99 atoms): 366 s on 16 vCPUs (AMD EPYC)."]}